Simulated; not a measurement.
{"formula": "Ag4V2O7", "space_group": "Pbca", "property": "a calculation that gave no result", "of": "relaxed structure and ground state", "method": {"name": "MS2", "program": "VASP 6.6.1", "in_general": "The crystal is relaxed with density functional theory in VASP, a plane-wave PAW code, using MS2, a meta-GGA functional, with spin. DFT starts from a learned potential's guess (PET-MAD or PET-OMat) where that lies near the starting structure, and from the starting structure too where the guess goes far. A few collinear magnetic orders are tried wherever a moment survives, and the relaxation keeps the starting symmetry unless such an order lowers it. All this is at 0 K, for perfectly ordered crystals, without zero-point energy, spin–orbit coupling, a Hubbard U or long-range dispersion forces. VASP gives the energies, forces and stresses, and our own optimiser moves the atoms and the cell, with the stress corrected for the finite cutoff. In our tests, runs on one structure settled in states up to 0.17 eV per atom apart, and volumes were up to 8% too small."}, "notes": ["Its times may leave out other runs that it had begun."], "structure": {"relaxed_in": null, "starting_structure": "a measured one from the Crystallography Open Database", "before_relaxation": {"space_group": "Pbca", "cell": {"a": 10.89, "b": 13.925, "c": 18.82}, "sites": [["Ag", "8c", 0.0009, 0.1409, 0.0898], ["Ag", "8c", 0.0018, 0.6235, 0.9165], ["Ag", "8c", 0.0091, 0.1146, 0.4176], ["Ag", "8c", 0.009, 0.1303, 0.9141], ["Ag", "8c", 0.2228, 0.1011, 0.6733], ["Ag", "8c", 0.2485, 0.1221, 0.3294], ["Ag", "8c", 0.2493, 0.1295, 0.8355], ["Ag", "8c", 0.2488, 0.1576, 0.161], ["V", "8c", 0.0142, 0.7493, 0.743], ["V", "8c", 0.0174, 0.0166, 0.2421], ["V", "8c", 0.2451, 0.0032, 0.9981], ["V", "8c", 0.2446, 0.7291, 0.5012], ["O", "8c", 0.01, 0.0818, 0.7089], ["O", "8c", 0.032, 0.622, 0.2105], ["O", "8c", 0.065, 0.5067, 0.3347], ["O", "8c", 0.085, 0.74, 0.324], ["O", "8c", 0.095, 0.6945, 0.6786], ["O", "8c", 0.127, 0.6926, 0.0009], ["O", "8c", 0.132, 0.0846, 0.0049], ["O", "8c", 0.144, 0.2381, 0.7584], ["O", "8c", 0.159, 0.5031, 0.0694], ["O", "8c", 0.168, 0.232, 0.4251], ["O", "8c", 0.168, 0.6114, 0.5003], ["O", "8c", 0.172, 0.0289, 0.2271], ["O", "8c", 0.172, 0.2333, 0.5783], ["O", "8c", 0.179, 0.5078, 0.9175]]}}, "notes_on_the_results": {"notes": ["VASP ran short of memory or was stopped at our time limit for one cycle."]}, "run_times": {"this_calculation": ["The learned potential PET-OMat, first guess at the structure, which DFT may not use (208 atoms): 1.9 min on 4 vCPUs (AMD EPYC).", "VASP, MS2 single point, unfinished (208 atoms, 2 k-points, spin-polarised, light settings): 3.8 h on 16 vCPUs (Intel Xeon).", "VASP, MS2 single point, unfinished (208 atoms, 2 k-points, spin-polarised, light settings): 2.5 h on 32 vCPUs (AMD EPYC).", "VASP, check of an input that wasn't run, unfinished, 2 runs: 1 to 2 s each on 16 vCPUs (AMD EPYC).", "VASP, MS2 single point, out of memory, 2 runs (208 atoms, 2 k-points, spin-polarised, light settings): 2.1 to 3.5 h each on 32 vCPUs (AMD EPYC).", "Together these used 322 vCPU-hours."]}}